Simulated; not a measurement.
{"fragment": "HN(CH3)2", "formula": "C2H7N", "face": "tetragonal WSi₂(112)", "about": "Part of a network of reactions for the thermal atomic layer deposition of WSi2 on itself. The slab was cut from the crystal at rev-vdW-DF2's lattice (a = 3.226, c = 7.858 Å), and is 8.4 Å thick, with its lowest 57% of atoms held and Si outermost. In rev-vdW-DF2 it had the lowest surface energy of 19 endings of 9 low-index faces that aren't polar, each in its smallest cell, at chemical potentials midway between those of the film's equilibria with its two neighbouring solids. In rev-vdW-DF2's tests of this slab with Cl, CO and an adatom, a finer k-mesh than the energies' moved an energy of adsorption by up to 0.005 eV (0.3%), a wider cell (where the site was the same) by 0.04 eV (2.4%), and more held layers by 0.09 eV (5.5%), where the percentages are of those energies' mean size. Its outer atoms shift off their symmetric places, in patterns that lie within 0.02 eV a cell of one another. The film is taken to be this form of the crystal, though it may grow in another, or be amorphous.", "method": "Plane-wave PAW DFT. rev-vdW-DF2 made the structures and vibrations, from starts that learned potentials proposed, and r²SCAN+rVV10, optB88-vdW and RPBE are single points on those structures. optB88-vdW is close kin to rev-vdW-DF2, so their agreement shows little, and RPBE has no dispersion, so it binds large fragments too weakly. A star marks what is adsorbed. Each fragment is alone in its cell on a clean face, where a film that grows is crowded and rough. Energies are electronic, with no zero-point energy unless they say so. The slab is W24Si60, with its lowest 48 atoms held, in a cell of 1.24 nm² by 25 Å, with a dipole correction. Its k-mesh is 2×2 shifted for structures and 3×3 for energies, which are extrapolated from a Gaussian smearing of 0.2 eV. Each energy had a search for lower electronic states. rev-vdW-DF2's also tested for a magnet, and the other methods have spin only where it found one. Free molecules and solids were relaxed in rev-vdW-DF2 too, in cells and meshes of their own, and each method has one cutoff for them and the slab. Atoms count as bonded within 1.22 times the sum of their covalent radii plus 0.1 Å, and hollows of different stacking aren't told apart. Wavenumbers are with the slab held still, so by the reduced mass the stretch of a bond to one of its atoms is too low, by up to about half where that atom is much the lighter.", "search": "The learned potential PET-MAD relaxed 112 starts, which were made by docking it at random sites. It then tried 64 changes to the lowest. Another learned potential relaxed 144 more starts. DFT relaxed 5 of the proposed structures.", "known_errors": ["Against 9 binding energies of H, O and small molecules on Ru, Rh and Ir, derived from measurements, the mean absolute error was 0.33 eV (29% of the mean size) in rev-vdW-DF2, 0.49 (43%) in r²SCAN+rVV10, 0.33 (29%) in optB88-vdW and 0.29 (25%) in RPBE. In rev-vdW-DF2, all of them were too strong. RPBE's error is mostly that of NH₃ and two alkanes, which it binds too weakly or not at all. In rev-vdW-DF2, 7 differences between them of over 0.2 eV (0.61 on average) were 25% off, and 100% had the right sign. So rev-vdW-DF2 missed our pass mark (0.2 eV and 25%, with differences under 50% off and 85% right in sign). Trends between faces are barely tested. No measured case had a halogen, a precursor or a large ligand, or was on Mo or a compound.", "A random 75 early fragments were searched again, about three times as hard and from another seed. In rev-vdW-DF2 that found a state over 0.1 eV lower (3% of a mean formation energy) in 6 of them, by at most 0.8 eV. The larger ones among them had had about 50 to 65 starts on PET-MAD, where later ones have 112."], "adsorption_energy_eV": {"reaction": "HN(CH3)2(g) → HN(CH3)2*", "rev-vdW-DF2": -1.44, "r²SCAN+rVV10": -1.62, "optB88-vdW": -1.45, "RPBE": -0.7, "range": "0.92 eV, 71% of their mean size (0.18 eV without RPBE)", "signs": "agree"}, "formation_energy_eV": {"reaction": "2 CH4(g) + NH3(g) → HN(CH3)2* + 2 H2(g)", "rev-vdW-DF2": 0.45, "r²SCAN+rVV10": 0.49, "optB88-vdW": 0.43, "RPBE": 1.49, "range": "1.06 eV, 148% of their mean size (0.06 eV without RPBE)", "signs": "agree"}, "desorption": {"about": "Whole, by detailed balance with an ideal gas, assuming that every collision sticks with no barrier, on 15 sites a nm². It may react sooner. The adsorbate's atoms vibrate harmonically on a rigid slab, with imaginary modes and those under 50 cm⁻¹ raised to that, which understates the entropy of what is loosely bound.", "°C": [200, 300, 400], "rev-vdW-DF2_zero_point_change_on_adsorbing_eV": 0.08, "free_energy_of_adsorption_at_10_Pa_eV": {"rev-vdW-DF2": [-0.13, 0.12, 0.37], "r²SCAN+rVV10": [-0.3, -0.05, 0.2], "optB88-vdW": [-0.14, 0.11, 0.36], "RPBE": [0.61, 0.86, 1.12]}, "log10_rate_constant_per_s": {"rev-vdW-DF2": [2.7, 5.1, 6.8], "r²SCAN+rVV10": [0.8, 3.6, 5.5], "optB88-vdW": [2.6, 5.0, 6.7], "RPBE": [10.6, 11.6, 12.4], "range": [9.8, 8.0, 6.9], "range_without_RPBE": [1.9, 1.5, 1.3]}}, "in_rev-vdW-DF2": {"bonded": "N to 1 Si", "bonds_to_the_slab_Å": {"N5–Si(s)": [2.0]}, "own_bonds_Å": {"C1–N5": 1.49, "N5–C7": 1.49}, "bader_charge_e": -0.0, "bader_charges_e": {"C1": 0.28, "N5": -1.17, "C7": 0.28}, "work_function_eV": {"clean": 4.63, "with_it": 3.52}, "largest_move_of_a_slab_atom_Å": 0.05, "wavenumbers_cm-1": "48 71 83 196 209 233 240 405 432 863 993 997 1025 1089 1192 1225 1375 1384 1410 1427 1434 1444 1447 2942 2945 3022 3024 3030 3037 3306", "poses_and_their_eV_above_it_on_the_structures_mesh": [["N to 1 Si", 0.0], ["N to 1 Si", 0.04]], "structure_Å": "C1 0.00 0.00 2.58; H2 0.80 0.68 2.25; H3 0.23 -1.01 2.23; H4 -0.08 0.02 3.68; N5 -1.28 0.46 1.97; H6 -2.02 -0.24 2.16; C7 -1.69 1.78 2.52; H8 -1.75 1.73 3.62; H9 -2.67 2.05 2.10; H10 -0.95 2.52 2.21; Si(s) -1.14 0.49 -0.02"}, "run_times": ["a search for a fragment's poses with the learned potential PET-MAD (94 atoms): 486 s on 16 vCPUs (Intel Xeon).", "relaxations with a learned potential, and not DFT (94 atoms): 24 s on one shared H100.", "rev-vdW-DF2 relaxation of a slab, 6 runs (84 to 94 atoms): 26 to 572 s each on 16 vCPUs (AMD EPYC, Intel Xeon).", "rev-vdW-DF2 single point on a slab, with a search for lower electronic states, 3 runs (84 to 94 atoms): 16 to 1,086 s each on 16 vCPUs (AMD EPYC, Intel Xeon).", "r²SCAN+rVV10 single point on a slab, with a search for lower electronic states, 2 runs (84 to 94 atoms): 82 to 113 s each on 16 vCPUs (AMD EPYC).", "optB88-vdW single point on a slab, with a search for lower electronic states, 2 runs (84 to 94 atoms): 29 to 40 s each on 16 vCPUs (AMD EPYC).", "RPBE single point on a slab, with a search for lower electronic states, 2 runs (84 to 94 atoms): 19 to 31 s each on 16 vCPUs (AMD EPYC).", "rev-vdW-DF2 force constants of an adsorbate by finite differences in the DFT code, 2 runs (94 atoms): 344 to 453 s each on 16 vCPUs (AMD EPYC)."]}